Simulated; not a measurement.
{"property": "migration barrier of a dopant or an impurity", "host": "WS2", "host_structure": "bulk 2H", "guest": "Cl", "defect": "interstitial Cl", "charge": -1, "unpaired_electrons": 0, "choice_of_charge": "A rough first look in r²SCAN tried the charges +1 and −1. This one was taken as the lowest of those over part of the gap. It needn't be the stable one at a given Fermi level.", "definition": "The highest point of the lowest path that was found on which the guest can travel without end in at least one direction, counted from the defect's lowest form (a form is a relaxed local minimum), at a fixed charge and spin. As for diffusion in equilibrium, the path needn't pass through that form, though a guest that starts there has to get out of it first. The guest may take a host atom's site while that atom stays beside it (within 3.3 Å for the lowest form, unless the path has a lower one, and about 4.7 Å on the way, or 0.3 Å more in the larger cell). It leaves out the energy to form the defect, and any trapping at others.", "method": "Plane-wave PAW DFT in our DFT code, on the host's measured lattice (Schutte et al., 1987, doi:10.1016/0022-4596(87)90057-0), with the supercell fixed and all atoms free, but for one far atom in each layer, whose two coordinates along the layer were fixed to keep the layers in register. Forms were relaxed from many starts and joined by climbing-image elastic bands, in r²SCAN at 420 eV, in 72 sites with one mean-value k-point. The search then went on from its low forms and hops in 192 sites with one mean-value k-point. In all it took 70 relaxations and 40 bands in r²SCAN. r²SCAN's barrier is from single points on the deciding structures, at 520 eV with 2×2×2 k-points. HSE06's adds to each of those the change from r²SCAN to HSE06 in the 72-site cell, where both relaxed the forms and the bands. HSE06 had no search of its own. The barrier has no spin polarisation. Single points at 420 eV, with the searches' k-points, then tested the lowest form and the highest saddle against r²SCAN's triplet and, if that lay under 2.5 eV above, against a start with opposite spins. Warnings about magnetism can come from those. A charged cell has a uniform background, and no correction, which would nearly cancel in a barrier. There is no zero-point, thermal, spin–orbit or added dispersion term.", "known_errors": "Against measured barriers of interstitials, r²SCAN missed 13 in covalent semiconductors, mostly silicon, by 0.11 eV on average (at worst 0.75 too low); 5 of H, Li and He in TiO₂, SnO₂ and In₂O₃ by 0.42 eV on average (at worst 1.15 too low); and 10 loosely measured ones, most in nitrides, by 0.43 eV on average (at worst 1.15 too low). HSE06 did about as well. None was of a halogen or in HfO₂, ZrO₂ or Al₂O₃, and a measured barrier can include trapping or be along a harder direction. The search can miss a lower form or path. A second one, with other random starts and twice the effort, moved 3 of 97 barriers by over 0.1 eV. VASP, on the same structures, came within 0.02 eV of 18 r²SCAN barriers of closed-shell defects in hosts with a gap, on average, and 0.11 at worst.", "doubts": ["Some of these results are doubtful; see the notes after them."], "migration_barrier_eV": {"r2SCAN": 1.39, "HSE06": 1.5}, "r2SCAN_barrier_is_for_travel": "within the (0 0 1) plane", "directions": {"about": "These are r²SCAN's as relaxed, and those by extent count from form A. Directions and planes are in the conventional cell, and stand for their equivalents, which together may span more dimensions than one path does. All but the lowest had a lighter search, and so are upper bounds.", "r2SCAN_barriers_by_extent_of_travel_eV": {"within the (0 0 1) plane": 1.37}}, "path": {"about": "Structures and energies here are r²SCAN's as relaxed, before the final single points, and energies count from form A. A letter stands for all of a form's copies by symmetry, and a hop may be taken either way. Up to five of the lowest forms are listed, with those on the path. Other atoms than those named may lie well off their sites.", "forms": {"A": {"r2SCAN_energy_eV": 0.0, "is": "Cl between the sites. Nearest to the guest are 6 S at 2.58 to 2.59 Å."}, "B": {"r2SCAN_energy_eV": 3.28, "is": "Cl on a site of S, with a displaced S atom 2.6 Å from it. Nearest to the guest are 3 W at 2.42 to 2.46 Å and 1 S at 2.57 Å."}, "C": {"r2SCAN_energy_eV": 3.44, "is": "Cl 0.6 Å from a site of S, with a displaced S atom 2.7 Å from it. Nearest to the guest are 2 W at 2.45 to 2.51 Å and 3 S at 2.69 to 2.85 Å."}, "D": {"r2SCAN_energy_eV": 7.25, "is": "Cl 0.9 Å from a site of W, with a displaced W atom 2.2 Å from it. Nearest to the guest are 1 W at 2.16 Å, 2 W at 2.41 to 2.43 Å and 2 S at 2.51 Å."}}, "hops": [{"hop": 1, "between": ["A", "A"], "largest_moves": "Cl by 3.2 Å", "r2SCAN_energies_along_it_eV": [0.0, 0.18, 0.83, 1.37, 0.85, 0.2, 0.0], "is_the_highest": true}], "a_sequence_of_hops_that_repeats": [1], "at_the_highest_saddle": "Nearest to the guest are 2 S at 2.26 Å."}, "r2SCAN_as_relaxed_by_sites_in_the_supercell_eV": {"72": 1.54, "192": 1.37, "72, for the larger cell's form and saddle": 1.69}, "structures": {"about": "The cells are the host's measured ones. The atoms are those within 4.5 Å of the guest, in Å from it, as r²SCAN relaxed them. The saddle needn't lie beside the lowest form.", "space_group": "P6_3/mmc (194)", "conventional_cell_ang": [[3.153, 0.0, 0.0], [-1.577, 2.731, 0.0], [0.0, 0.0, 12.323]], "supercell_ang": [[12.612, 0.0, 0.0], [-6.306, 10.922, 0.0], [0.0, 0.0, 24.646]], "lowest_form": ["Cl 0.00 0.00 0.00", "S 0.00 -1.88 -1.78", "S 0.00 1.88 1.78", "S -1.63 0.95 -1.78", "S 1.63 -0.94 1.78", "S -1.63 -0.94 1.78", "S 1.63 0.95 -1.78", "W -1.58 -0.91 -3.29", "W 1.58 0.91 3.29", "W 1.58 -0.91 -3.29", "W -1.58 0.91 3.29", "W 0.00 -1.83 3.29", "W 0.00 1.83 -3.29", "S -3.12 -1.80 -1.67", "S 3.13 1.80 1.67", "S -3.13 1.80 1.67", "S 3.13 -1.80 -1.67", "S 0.00 -3.61 1.67", "S 0.00 3.61 -1.67"], "highest_saddle": ["Cl 0.00 0.00 0.00", "S -0.89 0.51 -2.01", "S 0.89 -0.51 2.01", "S -0.77 2.23 1.78", "S 0.77 -2.23 -1.78", "S -2.31 -0.45 1.79", "S 2.32 0.45 -1.79", "W -0.75 0.44 3.41", "W 0.76 -0.44 -3.41", "S -0.73 -3.16 1.75", "S 0.73 3.16 -1.75", "S -2.38 -2.21 -1.75", "S 2.38 2.21 1.75", "W -2.42 -0.44 -3.42", "W 2.43 0.44 3.42", "W -0.83 2.32 -3.42", "W 0.83 -2.32 3.42", "S -2.37 3.18 -1.75", "S 2.37 -3.18 1.75", "S -3.94 0.46 -1.75", "S 3.95 -0.46 1.75"]}, "notes_on_the_results": {"doubts": ["r²SCAN's barrier changed by -0.32 eV from the smaller supercell to the larger, so it may not be converged in the cell's size. The larger has twice as many layers but is only 15% wider, so the guest is hardly more dilute along them."]}, "warnings_in_any_run_including_those_set_aside": {"cutoff_below_recommended": "The cutoff of 420 eV is below the recommended 500 eV.", "barrier_in_doubt": "The path is highest at an end point, so it has no barrier, to the accuracy of force_tolerance.", "neb_end_point": "The last end point has a residual force of 0.062 eV/Å, so the barrier from this end point is underestimated.", "neb_electronic_states": "The barrier may be based on energies from two different electronic states.", "lost_moment": "An atom or the cell lost its initial magnetic moment.", "changed_orbitals": "An atom's p, d or f electrons moved to other orbitals or atoms between two SCF runs.", "no_starting_moments": "The calculation may have missed a lower-energy magnetic state."}, "run_times": ["a first look at one charge, with several r²SCAN relaxations side by side, in our DFT code (73 atoms): 197 s on 16 vCPUs (AMD EPYC).", "a stretch of the search, which is many r²SCAN relaxations and elastic bands, in our DFT code, 3 runs (73 to 193 atoms): 306 to 6,807 s each on 16 vCPUs (AMD EPYC).", "r²SCAN single point, in our DFT code, 2 runs (73 atoms): 19 to 20 s each on 16 vCPUs (AMD EPYC).", "r²SCAN single point, at the higher cutoff and on the finer mesh, in our DFT code, 2 runs (193 atoms): 173 to 279 s each on 16 vCPUs (AMD EPYC).", "relaxations in r²SCAN and then in HSE06, in our DFT code (73 atoms): 71 s on 16 vCPUs (AMD EPYC).", "elastic bands in r²SCAN and then in HSE06, with their ends' relaxations, in our DFT code (73 atoms): 416 s on 16 vCPUs (AMD EPYC).", "HSE06 single point, in our DFT code (73 atoms): 70 s on 16 vCPUs (AMD EPYC).", "r²SCAN single points that test a closed shell against spin-polarised states, in our DFT code (193 atoms): 465 s on 16 vCPUs (AMD EPYC).", "r²SCAN and HSE06 single points that test a closed shell against spin-polarised states, in our DFT code, 2 runs (73 atoms): 394 to 450 s each on 16 vCPUs (AMD EPYC, Intel Xeon)."]}